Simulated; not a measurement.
{"formula": "C2H2N4O12", "space_group": "P2_1/c", "property": "orbital make-up of the electronic states", "method": {"name": "r²SCAN+rVV10, with Löwdin's projections of the states", "program": "our DFT code", "known_error": "In our tests on 61 crystals, our DFT code and VASP agreed within 0.05 eV on a centre and 1 point on a share nine times in ten, but another choice of orbitals often changes a share by 10 to 60% of itself, and typically moves a centre by 0.1 eV, or by 0.3 for an early metal's d and 0.7 for a metal's p."}, "notes": ["Our DFT code projects the states on free atoms' orbitals, made orthogonal by Löwdin's method, and our own script averages over energy, so counts and shares are approximate.", "A shell's centre is the mean energy of the middle 80% of its filled states, over all its element's atoms, and its marks are the means around their 10% and 90% points. Its count includes its share of the bonds, so a formally empty shell has one too.", "Energies are from the valence-band top, and states are counted down to −12 eV. A shell may have gaps between its marks, so its centre is a mean and needn't be a level. Weight in a distant band can pull a mark far out, and the centre too.", "The shares of the highest filled and the lowest empty state are means over any states that are degenerate with them. Those within 0.3 eV can differ, since a flatter band nearby can outweigh that state.", "The rest of the states lies in shells that aren't named, such as most elements' outer s, or in no orbital, as between the atoms.", "The remaining notes are on the crystal's structure and ground state.", "In a crystal of molecules, the gap in r²SCAN+rVV10 was typically 35 to 45% narrower than by G₀W₀ in our tests."], "caution": "Some of these results are doubtful; see the notes after them.", "values": {"filled_shells": {"C 2p": {"electrons_per_atom": 2.3, "centre_eV": -5.86, "lower_mark_eV": -9.7, "upper_mark_eV": -1.8}, "H 1s": {"electrons_per_atom": 0.7, "centre_eV": -5.08, "lower_mark_eV": -8.6, "upper_mark_eV": -1.2}, "N 2p": {"electrons_per_atom": 2.0, "centre_eV": -7.45, "lower_mark_eV": -10.0, "upper_mark_eV": -5.9}, "O 2p": {"electrons_per_atom": 4.3, "centre_eV": -3.01, "lower_mark_eV": -8.2, "upper_mark_eV": -0.5}}, "shares_within_0.3_eV_of_the_valence_band_top_percent": {"O 2p": 88, "C 2p": 9, "H 1s": 1, "N 2p": 1, "the rest": 2}, "shares_within_0.3_eV_of_the_conduction_band_bottom_percent": {"O 2p": 57, "N 2p": 39, "C 2p": 1, "the rest": 3}, "shares_of_the_highest_filled_state_percent": {"O 2p": 84, "C 2p": 11, "H 1s": 2, "N 2p": 1, "the rest": 2}, "shares_of_the_lowest_empty_state_percent": {"O 2p": 57, "N 2p": 39, "the rest": 3}}, "structure": {"cell": {"a": 7.492, "b": 7.23, "c": 8.07, "beta": 97.43}, "sites": [["C", "4e", 0.0949, 0.0273, 0.0402], ["H", "4e", 0.1925, 0.0196, 0.9511], ["N", "4e", 0.2013, 0.1543, 0.5436], ["N", "4e", 0.326, 0.6192, 0.7306], ["O", "4e", 0.0834, 0.2081, 0.1043], ["O", "4e", 0.1325, 0.5957, 0.674], ["O", "4e", 0.1902, 0.0101, 0.6136], ["O", "4e", 0.288, 0.199, 0.4358], ["O", "4e", 0.3503, 0.7197, 0.848], ["O", "4e", 0.4274, 0.5358, 0.6558]], "relaxed_in": "r²SCAN+rVV10", "starting_structure": "a measured one from the Crystallography Open Database"}, "ground_state": {"method": "r²SCAN+rVV10", "program": "our DFT code", "energy_above_hull_meV_per_atom": 375, "magnetic_order": "none"}, "notes_on_the_results": {"notes": ["What a shell has below the lowest energy that is counted, as in the 2s bands of N, O and F, is left out, so its count can be short. That limit may run through a band here, so the marks and centres of N 2p may depend on it.", "The remaining notes are on the crystal's structure and ground state.", "Its volume ends 5% smaller than in the measured structure from which it began. The calculation leaves out thermal and zero-point expansion."]}, "run_times": {"this_property": ["Our DFT code, r²SCAN+rVV10 single point with density of states (40 atoms, 48 k-points, 448-point k-mesh for the density of states): 68 s on 16 vCPUs (AMD EPYC)."]}}